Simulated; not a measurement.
{"formula": "Tl3(CO3)F", "space_group": "P6_3/m", "property": "band gap", "method": {"name": "HSE06, without phonons or spin–orbit coupling, but for the values that name the coupling", "program": "dft", "known_error": "In our tests on 150 semiconductors to which it gave 1 to 4 eV, HSE06 missed the measured gap by 0.3 eV on average, and was up to about 1 eV too narrow in ionic ones."}, "notes": ["HSE06's band edges were sought on its k-mesh, at points where the ground state's bands lie at or near their edges, and where its own levels pointed to a narrower gap. So a place that symmetry doesn't fix is usually taken from those bands, and is only rough.", "The change that spin–orbit coupling makes to the gap is from HSE06 made self-consistent with it.", "In our tests on five halides of Tl or Pb, HSE06's gap with the coupling was 0.4 to 1.0 eV narrower than the measured one.", "Coordinates of k are in the reciprocal axes of the conventional cell."], "values": {"band_gap_eV": 3.57, "gap_type": "indirect", "valence_top_at": "near k = (0.33, 0.33, 0.25)", "conduction_bottom_at": "near k = (0, 0, 0.08)", "least_direct_gap_eV": 4.0, "least_direct_gap_at": "near k = (0, 0, 0.25)", "band_gap_with_spin_orbit_eV": 3.43, "least_direct_gap_with_spin_orbit_eV": 3.86}, "structure": {"cell": {"a": 7.516, "c": 6.011}, "sites": [["Tl", "6h", 0.3367, 0.0848, 0.25], ["C", "2c", "1/3", "2/3", 0.25], ["O", "6h", 0.1732, 0.6879, 0.25], ["F", "2b", 0, 0, 0]], "relaxed_in": "r²SCAN", "starting_structure": "a calculated one from the Materials Project"}, "ground_state": {"method": "r²SCAN", "program": "dft", "energy_above_hull_meV_per_atom": 6, "band_gap_eV": 2.94, "band_gap_with_spin_orbit_eV": 2.8, "magnetic_order": "none"}, "notes_on_the_results": {"notes": ["The remaining notes are on the crystal's structure and ground state.", "The crystal's relaxation began in space group P2_1/m with 16 atoms in the primitive cell, and ended within 0.03 Å of the higher symmetry of space group P6_3/m."]}, "run_times": {"this_property": ["HSE06 single point with band energies, 2 runs (16 atoms): 21 s (20 k-points, bands at 4 k-points) and 35 s (36 k-points, bands at 11 k-points) on 16 vCPUs (AMD EPYC).", "HSE06+SOC single point with band energies (16 atoms, 20 k-points, bands at 4 k-points): 2.4 min on 16 vCPUs (AMD EPYC).", "Together these used 53 vCPU-minutes."]}}